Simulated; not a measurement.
{"formula": "LiPuZrSe4", "space_group": "Imma", "property": "magnetic ground state among collinear orders", "method": {"name": "r²SCAN+rVV10", "program": "dft", "known_error": "On compounds of Ce, Yb and the actinides in our tests, it told rightly whether a magnet has a net moment or is an antiferromagnet in 29 of 41, and gave moments to 30 of 43 that have no magnetic order."}, "notes": ["The moments are spins alone, and a site's is that within a sphere whose radius is about 0.4 of its atom's shortest bond.", "A label such as Se2 counts that element's sites, in the structure's order.", "The values with spin–orbit coupling rest on a further run, with no atom moved and the spins started along c. All the others leave it out. A small change in an actinide's spin doesn't show that the coupling matters little.", "A partly filled 5f shell has several states in r²SCAN, and a calculation can end in one that is up to 0.1 eV per atom above the lowest, with another gap and another ranking of the magnetic orders.", "The moments on plutonium are the spins alone, without the orbital moment, which opposes the spin and is usually as large or larger. The real moments on plutonium, and their order, may be quite different, or they may vanish. With five 5f electrons plutonium's real moment is about 1 μB at most, and with six it is zero, so a larger spin here doesn't mean a larger real moment.", "r²SCAN+rVV10 can give a metal moments that are too large, or that the real one lacks, and can choose the wrong order."], "caution": "Some of these results are doubtful; see the notes after them.", "structure": {"cell": {"a": 7.813, "b": 8.351, "c": 11.494}, "sites": [["Li", "4e", 0, 0.25, 0.6279], ["Pu", "4a", 0, 0, 0], ["Zr", "4c", 0.25, 0.25, 0.25], ["Se", "8h", 0, 0.0239, 0.2519], ["Se", "8i", 0.252, 0.25, 0.017]], "relaxed_in": "r²SCAN+rVV10", "starting_structure": "a calculated one from the Alexandria database"}, "values": {"magnetic_order": "ferromagnetic", "kind_of_order_is_decided_in_this_method": false, "net_moment_μB_per_formula_unit": 5.0, "magnetisation_T": 0.31, "site_moments_μB": {"Pu": 4.76, "Zr": 0.05, "Se2": -0.05}, "spin_polarisation_at_fermi_level_percent": null, "whole_band_gap_of_the_insulating_spin_eV": 1.38, "with_spin_orbit": {"sizes_of_spin_moments_μB": {"Pu": 4.56}, "net_spin_moment_μB_per_formula_unit": 4.84}, "without_it_on_the_same_k_points": {"sizes_of_spin_moments_μB": {"Pu": 4.76}, "net_spin_moment_μB_per_formula_unit": 5.0}, "list_of_orders": [{"order": "parallel spins", "energy_meV_per_magnetic_atom": 0}, {"order": "spins opposed in none of the Pu–Pu pairs at 4.18 Å and half at 6.95 Å", "energy_meV_per_magnetic_atom": 1.2}, {"order": "spins opposed in none of the Pu–Pu pairs at 4.18 Å and all at 6.95 Å", "energy_meV_per_magnetic_atom": 3.3}, {"order": "spins opposed in half of the Pu–Pu pairs at 4.18 Å and half at 6.95 Å", "energy_meV_per_magnetic_atom": 7.6}, {"order": "spins opposed in all of the Pu–Pu pairs at 4.18 Å and all at 6.95 Å", "energy_meV_per_magnetic_atom": 12.1}]}, "ground_state": {"method": "r²SCAN+rVV10", "program": "dft", "energy_above_hull_meV_per_atom": 47}, "notes_on_the_results": {"notes": ["By their coarse meshes of k-points, the list's energies can be several meV off.", "The magnetic order is undecided, since the lowest states are too close to rank with confidence. One of them has opposed spins and no net moment, and the values are for another.", "This is the lowest state found from eight collinear starts. The list's distances and energies, per Pu, are from rougher runs with fewer k-points, on the structure relaxed from parallel spins. With the full k-points, and relaxed only where that promised a gain, the best other state lies 1.3 meV per Pu higher. The list leaves out further states, from +12.7 up.", "It is a half-metal, with its gap in the minority spin. An edge of that gap is close to the Fermi level, so the crystal may only be near one. r²SCAN puts the filled 5f levels of plutonium too high and the empty ones too low, which can close a gap, and then makes its magnetic order and spin polarisation unreliable.", "The ground state's bands, in r²SCAN+rVV10, touch or overlap only slightly, and that functional can close a real gap.", "No value is given for the spin polarisation at the Fermi level, since the states vary too steeply with energy there for an average to describe them."]}}